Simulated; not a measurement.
{"formula": "Na3Pd3Cd2", "space_group": "P-62m", "property": "orbital make-up of the electronic states", "method": {"name": "r²SCAN, with Löwdin's projections of the states", "program": "our DFT code", "known_error": "In our tests on 61 crystals, our DFT code and VASP agreed within 0.05 eV on a centre and 1 point on a share nine times in ten, but another choice of orbitals often changes a share by 10 to 60% of itself, and typically moves a centre by 0.1 eV, or by 0.3 for an early metal's d and 0.7 for a metal's p."}, "notes": ["Our DFT code projects the states on free atoms' orbitals, made orthogonal by Löwdin's method, and our own script averages over energy, so counts and shares are approximate.", "A shell's centre is the mean energy of the middle 80% of its filled states, over all its element's atoms, and its marks are the means around their 10% and 90% points. Its count includes its share of the bonds, so a formally empty shell has one too.", "In our tests against measurement (in arXiv:1505.05245 and arXiv:2007.11150), r²SCAN put the d states of Zn and Cd 1.6 to 3.2 eV too high.", "Energies are from the Fermi level, and states are counted down to −12 eV, or −17 for Cd 4d. A shell may have gaps between its marks, so its centre is a mean and needn't be a level. Weight in a distant band can pull a mark far out, and the centre too.", "Densities of states are of both spins, and are converged to about 5%, except beside narrow peaks and in dips. Those at the Fermi level are averaged over about 0.1 eV, so beside a steep edge they take in its tail."], "caution": "Some of these results are doubtful; see the notes after them.", "structure": {"cell": {"a": 7.822, "c": 2.943}, "sites": [["Na", "3f", 0.2464, 0, 0], ["Pd", "3g", 0.6001, 0, 0.5], ["Cd", "2c", "1/3", "2/3", 0]], "relaxed_in": "r²SCAN", "starting_structure": "a calculated one from the Alexandria database"}, "values": {"filled_shells": {"Pd 4d": {"electrons_per_atom": 9.7, "centre_eV": -2.32, "lower_mark_eV": -3.3, "upper_mark_eV": -1.5}, "Cd 4d": {"electrons_per_atom": 10.0, "centre_eV": -8.91, "lower_mark_eV": -9.3, "upper_mark_eV": -8.6}}, "states_at_the_fermi_level_per_eV_per_atom": 0.25, "mean_states_per_eV_per_atom_in_ranges_from_the_fermi_level": {"−1.5 to 0 eV": 0.44, "−0.3 to 0 eV": 0.25, "0 to 0.3 eV": 0.26, "0 to 1.5 eV": 0.31}, "shares_at_the_fermi_level_percent": {"Pd 4d": 19, "Cd 4d": 1, "the rest": 80}, "states_at_the_fermi_level_per_eV_per_atom_of_its_element": {"Pd 4d": 0.13, "Cd 4d": 0.007}}, "ground_state": {"method": "r²SCAN", "program": "our DFT code", "energy_above_hull_meV_per_atom": 19, "magnetic_order": "none"}, "notes_on_the_results": {"notes": ["Within 1.5 eV of the Fermi level the density of states, per eV and atom and averaged over about 0.1 eV, is highest (1.65) at the lower end of that range. Within 1.5 eV of the Fermi level it is lowest (0.24) at −0.25 eV.", "The rest of the states lies in shells that aren't named, such as most elements' outer s, or in no orbital, as between the atoms. At the Fermi level it is so large that the named shells are a poor description. Most metals' empty p shells aren't projected on, so their neighbours' counts and shares take in part of that weight."]}, "run_times": {"this_property": ["Our DFT code, r²SCAN single point with density of states (8 atoms, 432 k-points, 2,200-point k-mesh for the density of states): 43 s on 4 vCPUs (AMD EPYC)."]}}